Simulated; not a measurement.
{"formula": "NdSe2", "space_group": "P2_1/c", "property": "lattice thermal conductivity", "of": {"temperature_K": 600}, "method": {"name": "the phonons' Boltzmann equation with three-phonon, four-phonon and isotope scattering, and wave-like tunnelling between branches, on forces from r²SCAN+rVV10", "program": "Our DFT code, phono3py 4.13 and FourPhonon 1.3, with our own scripts for the force constants", "known_error": "In our test of r²SCAN near 300 K on 44 crystals that are bonded in three dimensions, it lay typically 13% above single crystals' measured values and 50% above polycrystals', and one in ten was off by a factor of 2."}, "notes": ["The conductivity is a mean over directions, for the perfect lattice as it is at 0 K, whether or not that survives to this temperature.", "The force constants were fitted to the forces in 118 randomly displaced supercells, without the long-range forces of Born charges, for which the crystal's gap in r²SCAN+rVV10 is too narrow.", "The strongest bonds set the cubic forces' share, which says little of a loosely held atom.", "The carriers' medians are weighted by the heat that each mode carries, and that of the free path needn't be the product of the other two. These medians follow whichever modes still carry the heat, so more scattering can raise them.", "Branches are counted from the lowest at each wavevector.", "The phonons' mesh has 735 wavevectors, and a listed mode's share of the heat is that of all its equivalent wavevectors together. The modes nearest Γ also stand for the longer waves that the mesh misses, so their shares, and those of the lowest frequencies, depend on the mesh.", "Tunnelling between branches is in the conductivity, and is left out of the shares of the heat and of the medians.", "The 4f levels of Nd, which scatter phonons and hold heat in a real crystal, are left out.", "An element's sites are numbered in the order in which the structure lists them.", "Wavevectors q are in the reciprocal axes of the conventional cell.", "Our tests of these vibrations against measurement had no crystal with a partly filled 4f shell in the core.", "The remaining notes are on the crystal's structure and ground state.", "Nd is calculated as trivalent, with its 4f electrons held in the core, so their moment and levels are left out. Its PAW file is pslibrary's, regenerated with an added f projector that was set by agreement with VASP."], "caution": "The crystal's structure or ground state is in some doubt; see the notes after the results.", "values": {"conductivity_W_per_m_K": 1.3, "conductivity_by_axis_W_per_m_K": {"a": 1.3, "b": 1.4, "c": 1.2}, "isotopically_pure_conductivity_W_per_m_K": 1.3, "conductivity_in_100_nm_grains_W_per_m_K": 1.1, "conductivity_by_axis_within_one_100_nm_grain_W_per_m_K": {"a": 1.1, "b": 1.2, "c": 1.1}, "frequency_below_which_heat_is_carried_in_100_nm_grains_cm-1": {"50%": 54, "90%": 125}, "percent_of_heat_by_the_lowest_three_branches_in_100_nm_grains": 57, "lattice_thermal_diffusivity_mm2_per_s": 0.78, "isochoric_heat_capacity_MJ_per_m3_K": 1.66, "heat_carriers": {"median_free_path_nm": 8.9, "median_speed_km_per_s": 2.1, "median_lifetime_ps": 3.9, "percent_of_heat_capacity_that_carries_half_the_heat": 1.5}, "frequency_below_which_heat_is_carried_cm-1": {"50%": 48, "90%": 119}, "percent_of_heat_by_frequency_cm-1": {"0 to 20": 11, "20 to 40": 30, "40 to 60": 21, "60 to 80": 14, "80 to 100": 8, "100 to 120": 6, "120 to 140": 4, "140 to 160": 2, "over 160": 3}, "percent_of_heat_by_branch": {"1": 22, "2": 17, "3": 24, "4": 5, "5": 3, "6": 2, "7 to 36": 26}, "modes_that_carry_the_most_heat": [{"branch": 3, "at": "q = (1/7, 0, 0)", "equivalent_wavevectors": 2, "frequency_cm-1": 26, "speed_km_per_s": 4.5, "lifetime_ps": 20, "percent_of_heat": 2.7}, {"branch": 3, "at": "q = (0, 1/15, 0)", "equivalent_wavevectors": 2, "frequency_cm-1": 22, "speed_km_per_s": 4.0, "lifetime_ps": 25, "percent_of_heat": 2.4}, {"branch": 3, "at": "q = (1/7, 1/15, 0)", "equivalent_wavevectors": 4, "frequency_cm-1": 33, "speed_km_per_s": 4.2, "lifetime_ps": 12, "percent_of_heat": 2.3}, {"branch": 3, "at": "q = (0, 0, 1/7)", "equivalent_wavevectors": 2, "frequency_cm-1": 24, "speed_km_per_s": 4.1, "lifetime_ps": 20, "percent_of_heat": 2.3}, {"branch": 1, "at": "q = (0, 1/15, 1/7)", "equivalent_wavevectors": 4, "frequency_cm-1": 16, "speed_km_per_s": 2.1, "lifetime_ps": 33, "percent_of_heat": 1.6}, {"branch": 3, "at": "q = (1/7, 0, 1/7)", "equivalent_wavevectors": 2, "frequency_cm-1": 34, "speed_km_per_s": 4.1, "lifetime_ps": 14, "percent_of_heat": 1.3}, {"branch": 1, "at": "q = (0, 1/15, 0)", "equivalent_wavevectors": 2, "frequency_cm-1": 12, "speed_km_per_s": 2.3, "lifetime_ps": 34, "percent_of_heat": 1.1}, {"branch": 2, "at": "q = (1/7, 0, 0)", "equivalent_wavevectors": 2, "frequency_cm-1": 13, "speed_km_per_s": 2.3, "lifetime_ps": 30, "percent_of_heat": 1.1}], "heat_capacity_weighted_anharmonic_linewidth_percent_of_frequency": 3.1, "cubic_forces_at_classical_thermal_displacements_percent_of_harmonic": 22, "four_phonon_percent_of_heat_carrying_phonons_scattering": 10, "tunnelling_percent_of_conductivity": 17}, "structure": {"cell": {"a": 8.479, "b": 4.178, "c": 8.383, "beta": 90.11}, "sites": [["Nd", "4e", 0.2255, 0.2216, 0.3733], ["Se", "4e", 0.1318, 0.7434, 0.1252], ["Se", "4e", 0.498, 0.6826, 0.3822]], "relaxed_in": "r²SCAN+rVV10", "starting_structure": "a calculated one from the Materials Project"}, "ground_state": {"method": "r²SCAN+rVV10", "program": "our DFT code", "energy_above_hull_meV_per_atom": 0, "magnetic_order_without_4f_moments": "none"}, "notes_on_the_results": {"notes": ["The conductivity would be 11% higher without four-phonon scattering, and unchanged in the relaxation-time approximation.", "Our own correction for the longest sound waves, which phono3py's mesh samples poorly, gives 9% of the conductivity.", "The grains' walls are taken to scatter every phonon. The conductivity in grains includes 0.23 W/(m K) of tunnelling, which was calculated again with the walls' scattering added to the modes' widths. The values by axis within one grain include tunnelling.", "Tunnelling isn't calculated again for the mean values without four-phonon scattering and with one isotope of each element, but is held at 0.22 W/(m K).", "By the fitted force constants, the lowest optical mode at Γ is 52 cm⁻¹, moving the atoms mostly along b, with 66% of its kinetic energy on Se (66% on Se2) and 34% on Nd; and the lowest mode of the waves that double the cell, at q = (1/2, 0, 0), is 40 cm⁻¹, moving the atoms mostly along c, with 54% of its kinetic energy on Se (45% on Se2) and 46% on Nd. Under 40 cm⁻¹ the fit can be off by tens of cm⁻¹, and can hide a weak instability. A mode can be low because its atoms are heavy, so these shares needn't show which atom is held most loosely.", "A separate calculation of its harmonic spectrum, by frozen waves, found no imaginary mode at its own wavevectors.", "The remaining notes are on the crystal's structure and ground state.", "Learned potentials relaxed some other structures of this formula and put them higher, and DFT didn't calculate them, so one may still be lower.", "In r²SCAN+rVV10, a gap as narrow as this crystal's is often half the real one, or less."]}, "run_times": {"this_property": ["Drawing of randomly displaced supercells: 2 s on 4 vCPUs (AMD EPYC).", "Our DFT code, r²SCAN+rVV10 single point, 122 runs: from 22 s (36 atoms, 18 k-points) to 6.1 min (60 atoms, 54 k-points) on 16 vCPUs, summing to 4.3 h.", "phono3py and FourPhonon, phonon Boltzmann transport with three-phonon scattering and randomly sampled four-phonon processes, after a fit of force constants to given forces (12 atoms, 735 three-phonon q-points): 4.7 min on 16 vCPUs (AMD EPYC).", "Together these used 71 vCPU-hours."]}}